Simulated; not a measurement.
{"formula": "Hg2GeSiAs4", "space_group": "I-4", "property": "point defect", "of": {"defect": "Sb on Ge's site"}, "method": {"name": "HSE06 supercell at one k-point, with the atoms held where r²SCAN+rVV10 left them after a search in PBEsol, and corrected for its size", "program": "VASP 6.6.1, with our DFT code for the band gap and the permittivities, and pydefect 0.10.1 for the correction", "known_error": "Twenty donors' levels were 0.13 eV from measured ones on average, but the eight deeper than 0.1 eV were 0.3 off and the worst 1.2; those tests had no host whose gap r²SCAN closes."}, "caution": "Some of these results are doubtful; see the notes after them.", "structure": {"cell": {"a": 5.916, "c": 11.156}, "sites": [["Hg", "2a", 0, 0, 0], ["Hg", "2c", 0, 0.5, 0.25], ["Ge", "2b", 0, 0, 0.5], ["Si", "2d", 0, 0.5, 0.75], ["As", "8g", 0.2171, 0.2558, 0.6277]], "relaxed_in": "r²SCAN+rVV10", "starting_structure": "a calculated one from the Open Quantum Materials Database"}, "values": {"host_band_gap_eV": 0.09, "stable_charges": [1, 0], "transition_levels": [{"charges": "+1/0", "above_valence_band_eV": 0.09, "below_conduction_band_eV": 0.0, "kind": "shallow donor"}]}, "ground_state": {"method": "r²SCAN+rVV10", "program": "our DFT code", "energy_above_hull_meV_per_atom": 47, "magnetic_order": "none"}, "notes_on_the_results": {"notes": ["Charges from +1 to −1 were calculated, in a supercell of 48 atoms whose images lie 10.9 Å apart. There, at one mean-value k-point, away from Γ, VASP relaxed twelve defect structures with PBEsol, and then, with r²SCAN+rVV10, the best at each charge that the defect held. A relaxation stops, often at its first step in the second functional, once it is predicted to gain under 4 meV more in the first or 8 meV in the second, and that gain is counted. One that runs out of steps may have up to 50 meV left. The size correction (after Kumagai and Oba) uses a static permittivity of 24, from our DFT code's perturbation theory with r²SCAN. That functional gives this crystal next to no gap, so the permittivity is a rough one, from a coarse k-mesh that avoids the points of high symmetry.", "VASP then ran HSE06 on two of the defect's structures and on the perfect cell, with the atoms held. Those are the states that were stable in r²SCAN or might become so, and the hybrid hasn't tested any other charge. The valence-band top is the perfect cell's highest level, moved by r²SCAN's step from its k-point to the true top, and the gap of 0.1 eV is HSE06's by our DFT code. Spin–orbit coupling is left out, and may narrow that gap by up to a few tenths of an eV.", "As the Fermi level rises through the gap, the defect's charge goes from +1 to 0. (+1/0) is shallow: no deeper state of its electron was found, and a hydrogen-like model with a calculated band mass of 0.067 free-electron masses binds it by under 0.01 eV. No negative state was found to be stable in the gap.", "Counting from the valence-band top, the study from r²SCAN+rVV10's energies, in the same gap, has (+1/0) shallow, under 0.01 eV from the conduction-band bottom by a hydrogen-like model.", "At a charge of +1, it has 4 As at 2.61 Å, where Ge had 4 As at 2.44 Å.", "With so narrow a gap in r²SCAN the bands are far from parabolic, so the band mass is rough, and so is a shallow level's depth. Only the nearest neighbours are listed, so longer bonds may be left out.", "A shallow level's depth isn't the hybrid's own, since the model takes its mass and permittivity from the study in r²SCAN. The level (+1/0) lies so near the valence-band top that the charge +1 may not be stable.", "In r²SCAN+rVV10 the crystal's bands meet or nearly do, so its step to the valence-band top is rough.", "The remaining notes are on the crystal's structure and ground state.", "The ground state's bands, in r²SCAN+rVV10, touch or overlap only slightly, and that functional can close a real gap."]}, "run_times": {"this_property": ["Our DFT code, r²SCAN single point, 2 runs (8 atoms): 8 s (4×4×4 k-mesh) and 14 s (200 k-points) on 4 vCPUs (AMD EPYC).", "Our DFT code, r²SCAN single point with band energies, 5 runs (8 atoms): from 7 s (5×5×5 k-mesh, bands at 4 k-points) to 30 s (128 k-points, bands at 98 k-points) on 4 vCPUs (AMD EPYC), summing to 80 s.", "Our DFT code, r²SCAN single point with band energies (8 atoms, 128 k-points, bands at 545 k-points): 30 s on 16 vCPUs (AMD EPYC).", "Our DFT code, HSE06 single point with band energies, 4 runs (8 atoms, 75 k-points, bands at 3 k-points): 66 s to 1.8 min each on 16 vCPUs (AMD EPYC), summing to 5.3 min.", "Our DFT code, r²SCAN DFPT permittivity and Born charges with their ground state (8 atoms, 4×4×4 k-mesh): 3.0 min on 16 vCPUs (AMD EPYC).", "Our DFT code, r²SCAN DFPT Γ-point phonons with their ground state (8 atoms, 4×4×4 k-mesh): 11 min on 16 vCPUs (AMD EPYC).", "pydefect, finite-size charge corrections, 12 runs: 2 to 3 s each on 4 vCPUs (AMD EPYC), summing to 28 s.", "Its runs, timed or not, include those on the perfect crystal, and the semilocal search for the defect's structures."]}}